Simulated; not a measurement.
{"formula": "CaSc3Zr2N6", "space_group": "C2/m", "property": "orbital make-up of the electronic states", "method": {"name": "r²SCAN, with Löwdin's projections of the states", "program": "our DFT code", "known_error": "In our tests on 61 crystals, our DFT code and VASP agreed within 0.05 eV on a centre and 1 point on a share nine times in ten, but another choice of orbitals often changes a share by 10 to 60% of itself, and typically moves a centre by 0.1 eV, or by 0.3 for an early metal's d and 0.7 for a metal's p."}, "notes": ["Our DFT code projects the states on free atoms' orbitals, made orthogonal by Löwdin's method, and our own script averages over energy, so counts and shares are approximate.", "A shell's centre is the mean energy of the middle 80% of its filled states, over all its element's atoms, and its marks are the means around their 10% and 90% points. Its count includes its share of the bonds, so a formally empty shell has one too.", "What a shell has below the lowest energy that is counted, as in the 2s bands of N, O and F, is left out, so its count can be short.", "Energies are from the Fermi level, and states are counted down to −12 eV. A shell may have gaps between its marks, so its centre is a mean and needn't be a level. Weight in a distant band can pull a mark far out, and the centre too.", "Densities of states are of both spins, and are converged to about 5%, except beside narrow peaks and in dips. Those at the Fermi level are averaged over about 0.1 eV, so beside a steep edge they take in its tail.", "The rest of the states lies in shells that aren't named, such as most elements' outer s, or in no orbital, as between the atoms. Most metals' empty p shells aren't projected on, so their neighbours' counts and shares take in part of that weight.", "The empty d shell of Ca is projected on for the shares, and not for the counts.", "The d shells of Ca and Sc are wide enough to take in part of the neighbours' states, so their weight in the filled states and at the Fermi level can be too high."], "values": {"filled_shells": {"Sc 3d": {"electrons_per_atom": 1.4, "centre_eV": -3.68, "lower_mark_eV": -5.3, "upper_mark_eV": -1.6}, "Zr 4d": {"electrons_per_atom": 2.2, "centre_eV": -4.27, "lower_mark_eV": -5.7, "upper_mark_eV": -1.8}, "N 2p": {"electrons_per_atom": 4.3, "centre_eV": -3.83, "lower_mark_eV": -5.4, "upper_mark_eV": -2.5}}, "states_at_the_fermi_level_per_eV_per_atom": 0.14, "mean_states_per_eV_per_atom_in_ranges_from_the_fermi_level": {"−1.5 to 0 eV": 0.057, "−0.3 to 0 eV": 0.12, "0 to 0.3 eV": 0.16, "0 to 1.5 eV": 0.23}, "shares_at_the_fermi_level_percent": {"Sc 3d": 38, "Zr 4d": 37, "N 2p": 17, "Ca 3d": 6, "the rest": 2}, "states_at_the_fermi_level_per_eV_per_atom_of_its_element": {"Ca 3d": 0.096, "Sc 3d": 0.21, "Zr 4d": 0.31, "N 2p": 0.046}}, "structure": {"cell": {"a": 14.072, "b": 3.238, "c": 6.508, "beta": 102.97}, "sites": [["Ca", "2a", 0, 0, 0], ["Sc", "2c", 0, 0, 0.5], ["Sc", "4i", 0.3344, 0, 0.1662], ["Zr", "4i", 0.3359, 0, 0.6682], ["N", "4i", 0.1678, 0, 0.5824], ["N", "4i", 0.1732, 0, 0.0918], ["N", "4i", 0.4957, 0, 0.7298]], "relaxed_in": "r²SCAN", "starting_structure": "a calculated one from the Alexandria database"}, "ground_state": {"method": "r²SCAN", "program": "our DFT code", "energy_above_hull_meV_per_atom": 52, "magnetic_order": "none"}, "notes_on_the_results": {"notes": ["Within 1.5 eV of the Fermi level the density of states, per eV and atom and averaged over about 0.1 eV, is highest (0.32) at the upper end of that range. Within 1.5 eV of the Fermi level it is lowest (0.010) at −1.35 eV."]}, "run_times": {"this_property": ["Our DFT code, r²SCAN single point with density of states, 2 runs (12 atoms, 726 k-points, 4,851-point k-mesh for the density of states): 67 to 75 s each on 16 vCPUs (AMD EPYC).", "Of these, the runs added for the analysis of the shells (methods run: r²SCAN) used 18 vCPU-minutes.", "Of these, the runs added for the analysis of the Fermi level (methods run: r²SCAN) used 20 vCPU-minutes.", "A calculation may also rest on runs that weren't added for it."]}}